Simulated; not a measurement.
{"material": "amorphous Al₆₅Ca₁₉P₁₆ oxide", "family": "silicate glasses and oxynitrides", "design": {"base": "Al", "second": "Ca", "second_percent": 19, "third": "P", "third_percent": 16, "fourth": null, "fourth_percent": 0, "nitrogen": 0}, "nominal_atomic_percent": {"Al": 25.34, "Ca": 7.41, "O": 61.01, "P": 6.24}, "method": "One cell of this glass, which learned potentials quenched from the melt and DFT then relaxed. One cell's values scatter about the glass's. Springs kept the hot anions from pairing. So fast a quench leaves more disorder than a real glass has, and the composition may really crystallise or unmix. VASP then calculated the cells in r²SCAN+rVV10 at one k-point, without spin. A cell counts as relaxed if no force is over 0.15 eV/Å. A learned potential proposes how the ions follow a strain or a field, and directions in which it slides are pinned. That can leave one cell's modulus a fifth too high. The moduli are Voigt's averages, an upper bound. Neighbours are counted within 1.32 times the cation's usual distance to its three nearest anions, and their means are over the cations. The mean bond length averages each kind of bond's median. The formation energy is from the elements' crystals and molecules, whose runs had their own cutoff and k-meshes, with no correction. The electrons' responses are plain r²SCAN's. The spectrum is of independent electrons on a finer mesh, with the empty bands raised by HSE06's shift. Tauc's line is fitted where α is 30,000 to 200,000 per cm, and no gap is given where it ends well below the cells' lowest transitions. The index is at 633 nm, from ε∞ in a finite field, with that spectrum's dispersion.", "check_against_measurements": {"summary": "Against measurements on dense films and bulk glasses of oxides and oxynitrides, this method's mean error, and its root-mean-square error in a change, were: density 1% low and 5% (45 cases); Young's modulus 18% low and 21% (29 cases); index 1% high and 3% (34 cases); dielectric constant κ 3% low and 37% (76 cases); Tauc gap 13% low and 23% (31 cases, and 1 with no value). Over amorphous materials of all sorts, they were 1% high and 2% for 50 bond lengths, and 1% high and 13% for 53 coordination numbers. No formation energy or thermal conductivity was compared.", "properties": {"density": {"bar": "met", "least_change_taken_as_resolved": "12%"}, "Young's modulus": {"bar": "missed, with an error in a change of 21% (23% among films), against a bar of 11% and 64% for predicting no change", "least_change_taken_as_resolved": "26%"}, "refractive index": {"bar": "missed, with an error in a change of 4.1% among films, against a bar of 3.5% and 19% for predicting no change", "least_change_taken_as_resolved": "7%"}, "dielectric constant κ": {"bar": "missed, with an error in a change of 37% (45% among films), against a bar of 15% and 90% for predicting no change", "least_change_taken_as_resolved": "57%"}, "Tauc gap": {"bar": "missed, with an error in a change of 23%, against a bar of 9% and 39% for predicting no change", "least_change_taken_as_resolved": "26%"}, "mean bond length": {"bar": "missed, with an error in a change of 2.7% among films, against a bar of 2% and 22% for predicting no change", "least_change_taken_as_resolved": "4%"}, "mean coordination number": {"bar": "missed, with an error in a change of 13% (15% among films), against a bar of 10% and 69% for predicting no change", "least_change_taken_as_resolved": "17%"}}}, "atoms_in_the_cell": {"Al": 26, "Ca": 8, "O": 62, "P": 6}, "density_g_per_cm3": 2.85, "youngs_modulus_gpa": 83.672, "mean_coordination": 4.5, "mean_bond_length_angstrom": 1.915, "formation_energy_ev_per_atom": -3.132, "static_dielectric_constant": 7.692, "refractive_index": 1.626, "tauc_gap_ev": 5.874, "bulk_modulus_gpa": 69.142, "shear_modulus_gpa": 32.223, "electronic_dielectric_constant": 2.604, "hse06_gap_between_levels_at_gamma_ev": 4.77, "failures": [], "structure_from_the_learned_potential": {"cubic_cell_side_angstrom": 10.857, "positions_angstrom": {"Al": [[10.205, 0.475, 4.783], [6.195, 6.267, 2.544], [1.413, 7.929, 6.531], [10.029, 7.759, 2.154], [7.177, 9.158, 2.242], [6.212, 2.495, 7.718], [5.689, 7.731, 6.047], [1.234, 8.907, 0.11], [8.536, 10.808, 7.406], [10.752, 6.195, 4.707], [5.117, 0.004, 3.237], [8.966, 8.862, 4.754], [9.87, 2.37, 7.271], [8.141, 6.363, 5.394], [6.509, 5.1, 7.741], [1.186, 9.557, 3.116], [6.287, 4.205, 4.748], [1.975, 1.573, 2.054], [0.684, 10.43, 8.209], [4.18, 3.87, 1.548], [3.549, 1.15, 8.805], [1.573, 6.53, 9.074], [4.254, 7.62, 8.206], [3.827, 2.728, 4.177], [9.279, 3.455, 4.283], [10.217, 4.564, 9.299]], "Ca": [[7.245, 3.36, 0.232], [3.651, 0.091, 6.141], [9.215, 7.595, 8.009], [7.251, 1.184, 4.895], [9.231, 10.604, 10.548], [3.26, 5.172, 6.198], [6.393, 9.029, 9.799], [3.749, 7.207, 0.945]], "O": [[1.669, 7.276, 10.614], [3.021, 2.875, 2.636], [9.273, 3.464, 8.404], [8.847, 1.707, 0.818], [2.975, 4.364, 0.307], [6.352, 3.794, 8.946], [7.578, 9.638, 0.647], [4.768, 1.499, 7.615], [5.175, 6.313, 7.243], [2.077, 0.174, 3.052], [0.541, 3.371, 4.436], [6.788, 10.487, 3.339], [4.827, 1.314, 4.368], [4.247, 7.258, 4.919], [4.96, 8.884, 7.163], [0.819, 3.823, 10.019], [4.415, 0.049, 9.962], [9.38, 5.077, 4.926], [1.327, 6.375, 5.702], [9.054, 4.942, 10.593], [6.799, 5.828, 4.221], [9.558, 3.426, 2.506], [7.62, 6.86, 9.795], [5.459, 2.832, 1.202], [9.653, 7.422, 5.522], [4.726, 5.472, 2.037], [0.684, 3.003, 6.948], [0.948, 1.033, 5.395], [4.407, 9.617, 4.291], [2.583, 8.256, 3.154], [7.499, 3.183, 4.102], [10.802, 6.094, 8.643], [9.405, 7.254, 0.604], [9.568, 1.025, 3.171], [4.653, 7.643, 9.843], [7.419, 5.783, 1.284], [2.307, 0.211, 8.0], [2.44, 8.962, 5.496], [2.959, 2.694, 9.287], [8.238, 9.608, 8.579], [7.485, 1.341, 7.331], [7.279, 8.072, 5.433], [7.821, 6.012, 7.085], [0.285, 8.968, 7.307], [8.636, 8.432, 3.041], [4.707, 10.696, 1.571], [5.885, 7.945, 2.24], [8.812, 10.413, 5.663], [0.422, 9.931, 9.866], [2.522, 7.434, 7.844], [2.709, 2.743, 5.576], [9.424, 2.087, 5.536], [6.249, 3.811, 6.477], [10.699, 9.659, 4.26], [10.123, 0.689, 7.889], [2.882, 9.458, 0.517], [0.079, 6.684, 3.089], [4.574, 4.222, 4.506], [2.738, 1.087, 0.533], [2.598, 5.075, 8.813], [0.367, 1.848, 1.484], [0.327, 9.049, 1.633]], "P": [[3.428, 8.452, 4.407], [8.34, 6.257, 0.131], [1.162, 2.563, 5.561], [9.783, 2.016, 1.976], [3.691, 10.763, 0.457], [2.332, 3.94, 9.847]]}}, "structure_relaxed_by_dft": {"cubic_cell_side_angstrom": 10.863, "positions_angstrom": {"Al": [[10.208, 0.473, 4.789], [6.199, 6.272, 2.546], [1.412, 7.934, 6.533], [10.039, 7.77, 2.159], [7.187, 9.167, 2.246], [6.212, 2.496, 7.727], [5.692, 7.725, 6.036], [1.24, 8.916, 0.115], [8.536, 10.81, 7.413], [10.754, 6.188, 4.72], [5.117, 0.008, 3.23], [8.972, 8.865, 4.762], [9.881, 2.367, 7.282], [8.144, 6.363, 5.402], [6.498, 5.101, 7.745], [1.186, 9.572, 3.124], [6.292, 4.2, 4.748], [1.976, 1.586, 2.047], [0.681, 10.429, 8.215], [4.189, 3.876, 1.543], [3.54, 1.15, 8.8], [1.574, 6.534, 9.078], [4.254, 7.633, 8.204], [3.823, 2.729, 4.175], [9.293, 3.452, 4.296], [10.219, 4.563, 9.315]], "Ca": [[7.253, 3.353, 0.242], [3.701, 0.048, 6.17], [9.214, 7.598, 8.018], [7.248, 1.177, 4.902], [9.235, 10.616, 10.554], [3.263, 5.182, 6.18], [6.423, 9.006, 9.816], [3.768, 7.223, 0.935]], "O": [[1.679, 7.287, 10.615], [3.025, 2.886, 2.628], [9.281, 3.454, 8.421], [8.857, 1.705, 0.825], [3.002, 4.334, 0.282], [6.347, 3.802, 8.955], [7.599, 9.643, 0.653], [4.766, 1.503, 7.619], [5.169, 6.32, 7.24], [2.077, 0.181, 3.038], [0.515, 3.378, 4.44], [6.789, 10.495, 3.337], [4.816, 1.31, 4.371], [4.251, 7.264, 4.906], [4.953, 8.888, 7.144], [0.821, 3.837, 10.031], [4.411, 0.058, 9.964], [9.377, 5.077, 4.939], [1.324, 6.379, 5.708], [9.052, 4.947, 10.602], [6.801, 5.83, 4.223], [9.549, 3.427, 2.51], [7.634, 6.871, 9.82], [5.477, 2.833, 1.233], [9.657, 7.421, 5.531], [4.732, 5.481, 2.023], [0.68, 3.003, 6.947], [0.945, 1.044, 5.387], [4.407, 9.62, 4.274], [2.577, 8.266, 3.159], [7.509, 3.175, 4.118], [10.805, 6.095, 8.662], [9.421, 7.248, 0.617], [9.587, 1.032, 3.175], [4.662, 7.654, 9.838], [7.429, 5.795, 1.294], [2.308, 0.193, 8.0], [2.451, 8.957, 5.502], [2.924, 2.688, 9.258], [8.251, 9.606, 8.588], [7.478, 1.33, 7.347], [7.286, 8.076, 5.431], [7.81, 6.018, 7.093], [0.284, 8.964, 7.322], [8.644, 8.443, 3.044], [4.707, 10.713, 1.564], [5.897, 7.953, 2.238], [8.815, 10.416, 5.669], [0.422, 9.941, 9.878], [2.523, 7.438, 7.846], [2.691, 2.777, 5.558], [9.426, 2.083, 5.553], [6.248, 3.81, 6.481], [10.708, 9.664, 4.269], [10.133, 0.682, 7.884], [2.886, 9.476, 0.509], [0.066, 6.693, 3.107], [4.581, 4.22, 4.502], [2.739, 1.097, 0.529], [2.595, 5.078, 8.812], [0.365, 1.864, 1.487], [0.336, 9.053, 1.639]], "P": [[3.431, 8.459, 4.404], [8.352, 6.261, 0.144], [1.152, 2.572, 5.558], [9.79, 2.022, 1.982], [3.691, 10.781, 0.452], [2.333, 3.937, 9.839]]}}, "run_times": ["melt and quench on the learned potential PET-MAD-S 1.6 (with VASP's single points, to correct its pressure), 6 runs (100 to 102 atoms): 4,630 to 6,630 s each on 4 vCPUs (AMD EPYC, Intel Xeon).", "r²SCAN+rVV10 relaxation in VASP, 6 runs (100 to 102 atoms): 200 to 934 s each on 16 vCPUs (AMD EPYC, Intel Xeon).", "r²SCAN response to a field in VASP, 4 runs (100 to 102 atoms): 664 to 2,480 s each on 16 vCPUs (AMD EPYC, Intel Xeon).", "r²SCAN+rVV10 force constants in VASP, 4 runs (100 to 102 atoms): 351 to 1,904 s each on 16 vCPUs (AMD EPYC, Intel Xeon).", "r²SCAN+rVV10 elastic constants in VASP, 6 runs (100 to 102 atoms): 884 to 1,880 s each on 16 vCPUs (AMD EPYC).", "HSE06 levels in VASP, 4 runs (100 to 102 atoms): 146 to 234 s each on 16 vCPUs (AMD EPYC, Intel Xeon).", "r²SCAN optical spectrum in VASP, 4 runs (100 to 102 atoms): 593 to 874 s each on 16 vCPUs (AMD EPYC)."]}